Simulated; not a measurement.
{"formula": "Sc6Fe2Co", "space_group": "Immm", "property": "magnetic ordering temperature, exchange couplings and magnons", "method": {"name": "r²SCAN linear response, with a classical Monte Carlo", "program": "The DFT code and UppASD 6.0.2"}, "notes": ["These values belong to the calculated collinear order, which may well not be the real one, and another order would have others.", "The spins are turned slightly, with all the electrons free to relax, and the energy is mapped on E = −Σ J e·e over pairs of unit vectors, so a positive J favours parallel spins.", "The model leaves out anisotropy, which can hold a collinear order against a small gain.", "The Curie–Weiss temperature is much rougher than an ordering temperature, and can have the wrong sign where couplings compete.", "A coupling's neighbours are the number of such pairs that an atom of its first site has, on average.", "An element's sites are numbered as they come in the structure.", "The remaining notes are on the crystal's structure and ground state.", "r²SCAN puts the magnetic metals Cr, Fe and Co too low in energy beside many of their compounds, so one that has been made can seem unstable, most of all where that element is among its competing phases.", "r²SCAN can give a metal moments that are too large, or that the real one lacks, and can choose the wrong order."], "caution": "Some of these results are doubtful; see the notes after them.", "values": {"curie_temperature_K": null, "mean_field_temperature_K": 1040, "curie_weiss_temperature_K": 739, "model_keeps_the_order": false, "magnon_bandwidth_meV": null, "mean_spins_with_what_they_induce_μB": {"Fe1": 1.41, "Fe2": 1.48, "Co1": 1.29, "Co2": 0.99}, "chief_couplings": [{"pair": "Fe2–Fe2", "distance_Å": 2.15, "neighbours": 1, "spins": "parallel", "J_meV": 174.6}, {"pair": "Fe1–Fe1", "distance_Å": 2.34, "neighbours": 1, "spins": "parallel", "J_meV": 185.7}, {"pair": "Fe1–Co1", "distance_Å": 3.22, "neighbours": 1, "spins": "parallel", "J_meV": 26.0}, {"pair": "Fe1–Fe2", "distance_Å": 3.5, "neighbours": 2, "spins": "parallel", "J_meV": 25.5}, {"pair": "Co1–Co2", "distance_Å": 4.38, "neighbours": 2, "spins": "opposed", "J_meV": -8.9}, {"pair": "Fe2–Co1", "distance_Å": 4.66, "neighbours": 2, "spins": "parallel", "J_meV": -3.9}, {"pair": "Fe1–Co2", "distance_Å": 5.43, "neighbours": 2, "spins": "opposed", "J_meV": -7.3}]}, "structure": {"cell": {"a": 8.789, "b": 8.751, "c": 9.061}, "sites": [["Sc", "8l", 0, 0.1738, 0.2113], ["Sc", "8m", 0.3271, 0, 0.2552], ["Sc", "8n", 0.312, 0.2659, 0], ["Fe", "4e", 0.1333, 0, 0], ["Fe", "4g", 0, 0.3774, 0], ["Co", "2b", 0, 0.5, 0.5], ["Co", "2c", 0.5, 0.5, 0]], "relaxed_in": "r²SCAN", "starting_structure": "a calculated one from the Alexandria database"}, "ground_state": {"method": "r²SCAN", "program": "dft", "energy_above_hull_meV_per_atom": 112, "magnetic_order": "ferrimagnetic"}, "notes_on_the_results": {"notes": ["In this calculation it is a metal. The moments on Sc1 (0.28 μB) and Sc2 (0.32 μB) count as induced, and not as spins. Induced moments are by Hirshfeld's partitioning. The spins of Co1 and Co2 are given the atoms' own moments, by Hirshfeld's partitioning, since the DFT code's figure for the moment that turns with each is much smaller, or of the other sign. The magnons depend on that choice, and are rough.", "All of one atom's couplings add up to: Fe1 +325, Fe2 +257, Co1 +58.3, Co2 +95.2 meV. In such a sum each counts as positive where it favours this order. The model fades them out between 12 and 24 Å, and each sum is of the faded ones, though the chief couplings are given whole. In the model, parallel spins lie 29 meV per spin above this order, with the structure held.", "Cooled in UppASD, the model ends in a spiral or canted state, 0.75 meV per spin below this order. That gain is 0.7% of the cooled state's energy. In that state the Fe2–Co1 pairs at 4.66 Å that are parallel in this order have a mean cosine of +0.31, and the Co1–Co1 pairs at 7.68 Å that are parallel in this order have a mean cosine of −0.24.", "In a classical Monte Carlo (UppASD) the cooled state orders at 416 K, against 1040 K in mean field. Since that state isn't the collinear order that was calculated, only the mean-field figure, which is nearly the same for both, is given as a value. In a ferrimagnet the Curie–Weiss temperature describes only the susceptibility far above the transition, and says little about the transition itself.", "The response is on a k-mesh of 256 points, with a smearing of 0.1 eV.", "A metal's distant couplings converge slowly. In our test on 142 metals of up to 16 atoms, by the force theorem, a k-mesh 1.5 times as fine, with the couplings faded out by 36 Å, changed the mean-field temperature by a median 1%. It changed those stiffnesses and magnon speeds that we would give as values by a median 3%, and one in ten by over 14%, and it reversed the order's stability against small turns in 9 of the metals."]}, "run_times": {"this_property": ["r²SCAN single point (18 atoms, 45 k-points, spin-polarised, light settings): 40 s on 4 vCPUs (Intel Xeon).", "r²SCAN single point with exchange couplings (18 atoms, 256 k-points, spin-polarised): 5.5 min on 16 vCPUs (Intel Xeon).", "UppASD, classical Heisenberg Monte Carlo temperature scan with the model's ground state (6 spins and 3,008 couplings per cell, supercells of some thousands of spins): 9.8 min on 2 vCPUs (AMD EPYC).", "Together these used 1.8 vCPU-hours."]}}